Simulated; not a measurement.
{"step": "MoBr3* → MoBr2* + Br*", "face": "Mo(111)", "about": "Part of a network of reactions for the thermal atomic layer deposition of Mo on itself. The slab was cut from the crystal at rev-vdW-DF2's lattice (a = 3.149 Å), and is 9.7 Å thick, with its lowest 50% of atoms held. In rev-vdW-DF2 its surface energy is 8% above that of the lowest face that was tried, (110). In rev-vdW-DF2's tests of this slab with Cl, CO and an adatom, a finer k-mesh than the energies' moved an energy of adsorption by up to 0.03 eV (1.5%), a wider cell (where the site was the same) by 0.010 eV (0.6%), and more held layers by 0.06 eV (3.7%), where the percentages are of those energies' mean size.", "method": "Plane-wave PAW DFT in our DFT code. rev-vdW-DF2 made the structures and vibrations, from starts that learned potentials proposed, and r²SCAN+rVV10, optB88-vdW and RPBE are single points on those structures. optB88-vdW is close kin to rev-vdW-DF2, so their agreement shows little, and RPBE has no dispersion, so it binds large fragments too weakly. A star marks what is adsorbed. Each fragment is alone in its cell on a clean face, where a film that grows is crowded and rough. Energies are electronic, with no zero-point energy unless they say so. The slab is Mo84, with its lowest 42 atoms held, in a cell of 1.20 nm² by 25 Å, with a dipole correction. Its k-mesh is 2×2 shifted for structures and 3×3 shifted for energies, which are extrapolated from a Gaussian smearing of 0.2 eV. Each energy had a search for lower electronic states. rev-vdW-DF2's also tested for a magnet, and the other methods have spin only where it found one. Wavenumbers are with the slab held still, so by the reduced mass the stretch of a bond to one of its atoms is too low, by up to about half where that atom is much the lighter. Reactants and products are each at their lowest found, and apart, from runs that aren't among those timed here. Atoms count as bonded within 1.22 times the sum of their covalent radii plus 0.1 Å, and hollows of different stacking aren't told apart.", "search": "The learned potential PET-MAD began 18 scans and 40 guesses with the bonds half made, and refined the lowest, which it also tried at 24 other places. Another learned potential climbed from 32 copies of the lowest tops. DFT tried 2 of the lowest paths, and a lower one may exist. Moves between sites and conformers are taken to be faster than the step. One calculator jumped between all these structures, which is the likely cause of any warning on its trajectory's energy.", "known_errors": ["Against 15 barriers of small molecules on Ru, Rh, Ir and NiAl, derived from measurements (three are those of functionals that match molecular beams, one of them RPBE), the mean absolute error was 0.41 eV (46% of the mean size) in rev-vdW-DF2, 0.50 (55%) in r²SCAN+rVV10, 0.35 (39%) in optB88-vdW and 0.16 (18%) in RPBE. On average rev-vdW-DF2 put the 7 from the gas 0.56 eV (77%) too low, the 5 splittings on the surface 0.29 eV (31%) too low and the 3 recombinations 0.28 eV (22%) too high. In rev-vdW-DF2, 29 differences between them of over 0.2 eV (0.87 on average) were 58% off, and 86% had the right sign. So rev-vdW-DF2 missed our pass mark (0.2 eV and 25%, with differences under 50% off and 85% right in sign). RPBE met it. Trends between faces are barely tested. No measured case had a halogen, a precursor or a large ligand, or was on Mo or a silicide.", "In all 26 whole reactions that were checked against tabulated enthalpies (of metal halides, carbonyls and RuO₄), all four methods put the way from the gaseous precursor to the film too far uphill, by a mean 1.6 to 1.9 eV a molecule (47% to 57% of the mean size). Their spread doesn't show this error, and how it's shared among the steps is unknown.", "A random 162 steps were searched again on PET-MAD alone, about three times as hard and from another seed. In rev-vdW-DF2 its top was over 0.1 eV lower (about 14% of a typical barrier) in 24, and that much higher in 11. Only 10 of the lower ones were converged saddles that lead to the products, and those were at most 0.5 eV lower.", "As a test of the program alone, VASP made r²SCAN+rVV10 single points on the same structures for 1099 steps of smaller fragments without spin. Its barriers differed from our DFT code's by a mean 0.004 eV (0.6% of their mean size), and by at most 0.03."], "outcome": "The top is a saddle that was converged on DFT's forces, with a negative curvature along its mode. DFT relaxations from its two sides gave the structures before and after it. Those could stop at 0.05 eV/Å, so either may be a shelf and no true minimum. The saddle's mode hardly changes the reacting Mo–Br distance, so it's mainly another motion, such as a turn, a slide or an approach to the slab.", "top_above_the_reactants_eV": {"rev-vdW-DF2": 0.11, "r²SCAN+rVV10": 0.13, "optB88-vdW": 0.08, "RPBE": 0.04, "range": "0.09 eV, of values near zero (0.05 eV without RPBE)"}, "reaction_energy_eV": {"rev-vdW-DF2": -0.17, "r²SCAN+rVV10": -0.14, "optB88-vdW": -0.24, "RPBE": -0.46, "range": "0.32 eV, 127% of their mean size (0.10 eV without RPBE)", "signs": "agree"}, "rates": {"about": "By transition-state theory, at kT/h over the highest in free energy of the top and the two sides, with no tunnelling, diffusion or count of equivalent paths. Where two fragments meet, a constant is per site, and is to be multiplied by both coverages. The adsorbate's atoms vibrate harmonically on a rigid slab, with imaginary modes and those under 50 cm⁻¹ raised to that, which understates the entropy of what is loosely bound.", "°C": [200, 300, 400], "forward": {"rev-vdW-DF2_zero_point_change_to_the_top_eV": 0.0, "rev-vdW-DF2_prefactor_over_the_top_at_300_°C_per_s": "1.9e+12", "log10_rate_constant_per_s": {"rev-vdW-DF2": [11.2, 11.4, 11.5], "r²SCAN+rVV10": [10.9, 11.1, 11.3], "optB88-vdW": [11.4, 11.6, 11.7], "RPBE": [11.9, 11.9, 12.0], "range": [1.0, 0.8, 0.7], "range_without_RPBE": [0.5, 0.5, 0.4]}}, "backward": {"rev-vdW-DF2_zero_point_change_to_the_top_eV": -0.01, "rev-vdW-DF2_prefactor_over_the_top_at_300_°C_per_s": "1.3e+12", "log10_rate_constant_per_s": {"rev-vdW-DF2": [9.2, 9.7, 10.1], "r²SCAN+rVV10": [9.2, 9.7, 10.1], "optB88-vdW": [8.7, 9.3, 9.7], "RPBE": [6.8, 7.8, 8.4], "range": [2.4, 1.9, 1.7], "range_without_RPBE": [0.5, 0.4, 0.4]}}}, "in_rev-vdW-DF2": {"apart": {"MoBr3*": "Mo to 7 Mo; Br to 2 Mo (×3)", "MoBr2*": "Mo to 7 Mo; Br to 1 Mo (×2)", "Br*": "Br to 3 Mo"}, "along_the_path": {"before": {"eV_against_the_top_on_the_structures_mesh": -0.1, "parting_Mo1–Br3_Å": 2.78, "bonded": "Mo to 7 Mo; Br to 2 Mo (×3)"}, "top": {"eV_against_the_top_on_the_structures_mesh": 0.0, "parting_Mo1–Br3_Å": 2.95, "bonded": "Mo to 7 Mo; Br to 1 Mo; Br to 2 Mo (×2)"}, "after": {"eV_against_the_top_on_the_structures_mesh": -0.11, "parting_Mo1–Br3_Å": 3.52, "bonded": "Mo to 7 Mo; Br to 1 Mo; Br to 3 Mo; Br to 2 Mo"}}, "at_the_top": {"bonds_to_the_slab_Å": {"Mo1–Mo(s)": [2.43, 2.73, 2.75, 2.76, 2.98, 3.0, 3.0], "Br2–Mo(s)": [2.63], "Br3–Mo(s)": [2.7, 2.72], "Br4–Mo(s)": [2.72, 2.74]}, "own_bonds_Å": {"Mo1–Br2": 2.69, "Mo1–Br3": 2.95, "Mo1–Br4": 2.76}, "bader_charge_e": -1.3, "bader_charges_e": {"Mo1": 0.3, "Br2": -0.54, "Br3": -0.53, "Br4": -0.53}, "work_function_eV": {"clean": 4.27, "with_it": 4.42}, "d_band_centre_of_the_bonded_atoms_when_clean_eV": -0.17, "largest_move_of_a_slab_atom_Å": 0.16, "wavenumbers_cm-1": "34i 41 62 70 76 79 124 128 142 151 180 226", "structure_Å": "Mo1 0.00 0.00 0.86; Br2 0.47 2.17 2.38; Br3 -2.75 -0.23 1.92; Br4 1.45 -2.06 1.99; Mo(s) 0.00 0.01 -1.57; Mo(s) -2.51 0.52 -0.66; Mo(s) 0.82 -2.46 -0.65; Mo(s) 1.71 1.93 -0.68; Mo(s) -0.84 2.52 0.13; Mo(s) 2.59 -0.46 0.10; Mo(s) -1.74 -1.99 0.11"}}, "run_times": ["a search for a fragment's poses with the learned potential PET-MAD (88 atoms): 533 s on 16 vCPUs (Intel Xeon).", "a search for a step's saddles with the learned potential PET-MAD (88 atoms): 719 s on 16 vCPUs (Intel Xeon).", "rev-vdW-DF2 search for a saddle and its ends in our DFT code, with the learned potential PET-MAD choosing the steps, 2 runs (88 atoms): 526 to 1,367 s each on 16 vCPUs (Intel Xeon).", "rev-vdW-DF2 relaxation of a slab in our DFT code (84 atoms): 71 s on 16 vCPUs (Intel Xeon).", "rev-vdW-DF2 single point on a slab in our DFT code, with a search for lower electronic states, 3 runs (84 to 88 atoms): 55 to 929 s each on 16 vCPUs (AMD EPYC, Intel Xeon).", "r²SCAN+rVV10 single point on a slab in our DFT code, with a search for lower electronic states, 2 runs (84 to 88 atoms): 183 to 395 s each on 16 vCPUs (AMD EPYC, Intel Xeon).", "optB88-vdW single point on a slab in our DFT code, with a search for lower electronic states, 2 runs (84 to 88 atoms): 81 to 85 s each on 16 vCPUs (AMD EPYC, Intel Xeon).", "RPBE single point on a slab in our DFT code, with a search for lower electronic states, 2 runs (84 to 88 atoms): 150 to 168 s each on 16 vCPUs (Intel Xeon).", "searches for saddles and their ends with a learned potential, and not DFT (88 atoms): 29 s on one shared H100.", "rev-vdW-DF2 force constants of an adsorbate by finite differences in our DFT code (88 atoms): 772 s on 16 vCPUs (Intel Xeon)."]}